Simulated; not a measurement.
{"formula": "La9Ru4In5", "space_group": "I4/mmm", "property": "electric field gradients and quadrupole couplings", "method": {"name": "r²SCAN", "program": "dft", "known_error": "In our tests on 74 crystals, 83 quadrupole couplings of various elements lay typically 10% from the measured ones, and within 25% four times in five, though small ones can be far off."}, "notes": ["The gradients are for atoms at rest. Vzz is the tensor's principal value of largest size. A coupling is the size of eQVzz/h, for the isotope's tabulated quadrupole moment Q (Stone, IAEA, INDC(NDS)-0833, 2021). A site's number counts its element's sites in the structure's order.", "Spin–orbit coupling is left out, which can move the gradients at and beside In. In our tests it moved some heavy elements' by next to nothing, and Bi's in Bi₂Se₃ by over half."], "caution": "Some of these results are doubtful; see the notes after them.", "values": {"sites": {"La1": {"Vzz_1e21_V_per_m2": 17.6, "asymmetry": 0.0, "isotope": "139La", "quadrupole_coupling_size_MHz": 87.8, "highest_NQR_line_MHz": 18.8}, "La2": {"Vzz_1e21_V_per_m2": 15.2, "asymmetry": 0.01, "isotope": "139La", "quadrupole_coupling_size_MHz": 75.5, "highest_NQR_line_MHz": 16.2}, "Ru": {"Vzz_1e21_V_per_m2": 21.0, "asymmetry": 0.09, "isotope": "101Ru", "quadrupole_coupling_size_MHz": 234, "highest_NQR_line_MHz": 70.1}, "In1": {"Vzz_1e21_V_per_m2": -4.92, "asymmetry": 0.0, "Vzz_axis": "along c", "isotope": "115In", "quadrupole_coupling_size_MHz": 91.8, "highest_NQR_line_MHz": 15.3}, "In2": {"Vzz_1e21_V_per_m2": -18.9, "asymmetry": 0.17, "Vzz_axis": "at right angles to c", "isotope": "115In", "quadrupole_coupling_size_MHz": 352, "highest_NQR_line_MHz": 58.5}}}, "structure": {"cell": {"a": 10.884, "c": 8.368}, "sites": [["La", "2a", 0, 0, 0], ["La", "16n", 0, 0.2788, 0.3011], ["Ru", "8i", 0.3484, 0, 0], ["In", "2b", 0, 0, 0.5], ["In", "8h", 0.2196, 0.2196, 0]], "relaxed_in": "r²SCAN", "starting_structure": "a calculated one from the Open Quantum Materials Database"}, "ground_state": {"method": "r²SCAN", "program": "dft", "energy_above_hull_meV_per_atom": 0, "magnetic_order": "none"}, "notes_on_the_results": {"notes": ["By Löwdin's projections, In1's p orbital along the axis of Vzz holds 0.91 electrons, and the two across it 0.71 each on average; In2's p orbital along the axis of Vzz holds 0.82 electrons, and the two across it 0.70 each on average. These counts move charge from anions to cations, so they compare only between sites with like neighbours, and to about 0.03 electron. In our tests an imbalance of under 0.2 electron followed the gradient poorly.", "At La1, La2 and Ru, a coarser mesh of k-points may change the gradient by up to a quarter, or by 0.04 × 10²¹ V/m² where it is small."]}, "run_times": {"this_property": ["r²SCAN single point with electric field gradients, 2 runs (18 atoms): 11 s (192 k-points) and 18 s (360 k-points) on 16 vCPUs (AMD EPYC).", "r²SCAN single point (18 atoms, 192 k-points): 15 s on 16 vCPUs (AMD EPYC).", "Together these used 12 vCPU-minutes."]}}